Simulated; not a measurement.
{"conductor": "Mo (bcc)", "boundary": "Σ9 (110)/(-7-78)[1-10] asymmetric tilt boundary", "disorientation_deg": 38.9, "series": ["The resistance of grain boundaries in Mo (bcc): the misorientation of the (114) twin, on other planes through [1-10]", "The resistance of the Σ9 (110)/(-7-78)[1-10] asymmetric tilt boundary in cubic conductors"], "method": "Landauer transmission at zero bias between two semi-infinite perfect crystals, from plane-wave PAW DFT in our DFT code, in r²SCAN, PBEsol and LAK (the meta-GGA of Lebeda, Aschebrock and Kümmel), all on one structure. The junction's potential comes from a slab of 200 atoms, with about 15 Å or more of each crystal, k-points that span 38 Å or more, a Gaussian smearing of 0.1 eV and no search for lower electronic states. Each crystal's potential comes from a bulk run of its own. The plane waves fade out smoothly around 450 eV in r²SCAN, 300 eV in PBEsol and 570 eV in LAK. The conductance per area, G, is averaged over the electrons' energies at 300 K, with the atoms at rest, and is summed over 408 inequivalent k-points in r²SCAN, which the program refined. With G₁ and G₂ the perfect crystals' ballistic conductances, the specific resistance is 1/G − (1/G₁ + 1/G₂)/2, a formula that takes the arriving electrons' directions to be randomised. 1 fΩ m² is 10⁻¹⁵ Ω m². In r²SCAN, PBEsol and LAK we left out the program's second self-consistent run, at 300 K and on refined k-points.", "structure_found_by": "The clean boundary is flat, ordered and at 0 K. 723 trials on interatomic potentials, ranked by the learned potential PET-MAD, proposed its forms. r²SCAN relaxed the best in a periodic bicrystal, whose boundaries are about 14 Å apart, and this is the lowest that ended soundly, or the simplest that ties with it. It was then set between two perfect crystals at r²SCAN's lattice, which were held at the offset of that bicrystal's grains, and r²SCAN relaxed the 19 Å between them again, in a slab with about 7 Å or more of each.", "tests": "On 15 ordered grain boundaries in 11 conductors, 25 Å of each crystal in the slab changed the resistance by at most 0.5%. Relaxing a region about 10 Å thicker around each of those boundaries changed its resistance by at most 2%. As a second code, SIESTA with TBtrans repeated 200 of our smaller ordered boundaries in PBEsol, on the same structures and by the same formula. Of those, 95 had a guest, and 183 were drawn at random. It gave no result on 2 more. Our DFT code's whole resistance differed from SIESTA's by a median 1.3%, and by at most 20%.", "lab_check": "This method missed its lab check. As a share of what measured polycrystals show for each boundary crossed, which is itself uncertain by up to twofold, the median resistance of clean coincidence boundaries was about 90% in Al, 20% in Cu and 20% in Ni. Against less certain measurements it was about 50% in Au and 80% in Mo. Aluminium's coherent twin resisted 9 times as much as in its one measurement, in each of two programs. Earlier studies by this method missed too, as real boundaries in bulk metals resisted more than the calculated ones.", "doubts": ["Some of these results are doubtful; see the notes after them."], "results": {"r²SCAN": {"specific_resistance_fOhm_m2": 1.02, "conductance_per_fOhm_m2": 0.5362, "perfect_crystal's_ballistic_conductance_per_fOhm_m2": {"lower grain": 1.16, "upper grain": 1.21}, "percent_of_channels_reflected": {"lower grain": 53.7, "upper grain": 55.6}, "percent_that_must_reflect_for_want_of_a_channel_at_the_same_wavevector_of_this_cell": {"lower grain": 7.0, "upper grain": 10.0}, "program's_estimate_of_the_k_sum's_error_in_the_conductance_percent": 0.8}, "PBEsol": {"specific_resistance_fOhm_m2": 0.958, "conductance_per_fOhm_m2": 0.5631, "perfect_crystal's_ballistic_conductance_per_fOhm_m2": {"lower grain": 1.2, "upper grain": 1.25}, "percent_of_channels_reflected": {"lower grain": 53.0, "upper grain": 54.9}, "percent_that_must_reflect_for_want_of_a_channel_at_the_same_wavevector_of_this_cell": {"lower grain": 7.0, "upper grain": 11.0}, "program's_estimate_of_the_k_sum's_error_in_the_conductance_percent": 0.9}, "LAK": {"specific_resistance_fOhm_m2": 1.1, "conductance_per_fOhm_m2": 0.5062, "perfect_crystal's_ballistic_conductance_per_fOhm_m2": {"lower grain": 1.11, "upper grain": 1.16}, "percent_of_channels_reflected": {"lower grain": 54.6, "upper grain": 56.4}, "percent_that_must_reflect_for_want_of_a_channel_at_the_same_wavevector_of_this_cell": {"lower grain": 6.0, "upper grain": 10.0}, "program's_estimate_of_the_k_sum's_error_in_the_conductance_percent": 0.8}}, "range_across_methods_as_percent_of_their_mean": 13.4, "resistivity_that_one_such_boundary_across_a_line_every_10_nm_would_add_uOhm_cm": {"r²SCAN": 10.2, "PBEsol": 9.58, "LAK": 11.0}, "copper_calculated_likewise": {"boundary": "Σ5 (210)[001] symmetric tilt boundary", "specific_resistance_fOhm_m2": {"r²SCAN": 0.142, "PBEsol": 0.14, "LAK": 0.146}, "this_boundary's_over_that": {"r²SCAN": 7.2, "PBEsol": 6.8, "LAK": 7.5}}, "the_boundary": {"about": "In r²SCAN, for the clean boundary in the periodic bicrystal. A bond joins atoms within 3.8 Å. An atom is disturbed if its neighbours lie, as a root mean square, over a tenth of the shortest bond from their places in either grain.", "lattice_constants_A": [3.151, 3.151, 3.151], "energy_J_m2": 2.262, "excess_volume_A3_per_A2": 0.27, "repeat's_area_A2": 63.2, "the_boundary's_plane_is": "no mirror or glide plane", "disturbed_atoms_per_nm2": 31.7, "net_bonds_missing_per_nm2": 12.7, "shortest_distances_A": {"bicrystal": {"Mo–Mo": 2.4}, "bulk": {"Mo–Mo": 2.73}}}, "its_electrons": {"method": "r²SCAN", "percent_reflected_at_0.15_eV_below_the_Fermi_level_at_it_and_0.15_eV_above": [53, 55, 56], "least_and_most_Bader_charge_e": {"between_the_crystals": {"Mo": [-0.22, 0.13]}, "in_the_lower_crystal": {"Mo": 0.01}}}, "structure": {"repeat_in_the_plane_A": [[4.4559, 0.0, 0.0], [2.2279, 14.1785, 0.0]], "lower_crystal": {"fills_the_heights_below_A": 4.676, "vectors_A": [[-2.2279, -1.5754, 0.0], [2.2279, -1.5754, 0.0], [0.0, 1.5754, 2.2279]], "atoms_A": [["Mo", 4.456, 3.938, 5.79]]}, "atoms_between_A": [["Mo", 4.456, 3.937, 5.806], ["Mo", 2.228, 2.365, 5.803], ["Mo", 4.456, 0.797, 5.797], ["Mo", 4.456, 13.402, 5.788], ["Mo", 2.228, 11.822, 5.78], ["Mo", 4.456, 10.242, 5.781], ["Mo", 2.228, 8.662, 5.784], ["Mo", 4.456, 7.084, 5.791], ["Mo", 2.228, 5.511, 5.798], ["Mo", 2.228, 10.238, 7.99], ["Mo", 4.456, 11.822, 7.996], ["Mo", 4.456, 8.662, 8.011], ["Mo", 2.228, 13.406, 8.011], ["Mo", 2.228, 7.08, 8.021], ["Mo", 4.456, 5.51, 8.017], ["Mo", 2.228, 0.803, 8.026], ["Mo", 4.456, 2.37, 8.058], ["Mo", 2.228, 3.937, 8.058], ["Mo", 2.228, 11.834, 10.187], ["Mo", 4.456, 10.237, 10.199], ["Mo", 4.456, 13.403, 10.222], ["Mo", 2.228, 8.64, 10.227], ["Mo", 4.456, 7.109, 10.231], ["Mo", 2.228, 5.529, 10.242], ["Mo", 4.456, 0.812, 10.273], ["Mo", 4.456, 3.914, 10.295], ["Mo", 2.228, 2.389, 10.331], ["Mo", 4.456, 5.516, 12.262], ["Mo", 2.228, 10.282, 12.29], ["Mo", 4.456, 11.726, 12.383], ["Mo", 2.228, 0.818, 12.384], ["Mo", 2.228, 13.396, 12.441], ["Mo", 4.456, 8.632, 12.504], ["Mo", 2.228, 7.079, 12.651], ["Mo", 2.228, 3.954, 12.661], ["Mo", 4.456, 2.449, 12.782], ["Mo", 4.456, 13.22, 14.314], ["Mo", 2.228, 9.141, 14.446], ["Mo", 4.456, 5.339, 14.663], ["Mo", 2.228, 1.644, 14.831], ["Mo", 2.228, 11.827, 14.915], ["Mo", 4.456, 7.939, 15.192], ["Mo", 2.228, 4.152, 15.432], ["Mo", 4.456, 0.362, 15.675], ["Mo", 4.456, 10.621, 15.928], ["Mo", 2.228, 6.737, 16.206], ["Mo", 4.456, 2.906, 16.417], ["Mo", 4.456, 13.249, 16.795], ["Mo", 2.228, 9.395, 16.991], ["Mo", 4.456, 5.544, 17.217], ["Mo", 2.228, 1.731, 17.448], ["Mo", 2.228, 12.036, 17.682], ["Mo", 4.456, 8.161, 17.944], ["Mo", 2.228, 4.319, 18.197], ["Mo", 4.456, 0.487, 18.441], ["Mo", 4.456, 10.793, 18.689], ["Mo", 2.228, 6.945, 18.95], ["Mo", 4.456, 3.099, 19.191], ["Mo", 4.456, 13.427, 19.429], ["Mo", 2.228, 9.575, 19.664], ["Mo", 4.456, 5.724, 19.929], ["Mo", 2.228, 1.877, 20.18], ["Mo", 2.228, 12.201, 20.431], ["Mo", 4.456, 8.354, 20.678], ["Mo", 2.228, 4.501, 20.92], ["Mo", 4.456, 0.65, 21.166], ["Mo", 4.456, 10.976, 21.412], ["Mo", 2.228, 7.131, 21.664], ["Mo", 4.456, 3.275, 21.914], ["Mo", 4.456, 13.605, 22.158], ["Mo", 2.228, 9.753, 22.403], ["Mo", 4.456, 5.901, 22.643], ["Mo", 2.228, 2.048, 22.892], ["Mo", 2.228, 12.376, 23.138], ["Mo", 4.456, 8.52, 23.388], ["Mo", 2.228, 4.676, 23.635]], "upper_crystal": {"fills_the_heights_above_A": 23.764, "vectors_A": [[4.4559, 0.0, 0.0], [-2.2279, 14.1785, 0.0], [2.2279, -3.8509, 0.2475]], "atoms_A": [["Mo", 4.456, 8.354, 20.669]]}}, "notes_on_the_results": {"doubts": ["In the transmission's longer slab r²SCAN leaves a force of 0.14 eV/Å on a relaxed atom."]}, "run_times": ["r²SCAN relaxation between two leads, in our DFT code (131 atoms): 274 s on 32 vCPUs (Intel Xeon).", "r²SCAN transmission in our DFT code (200 atoms): 10,044 s on 32 vCPUs (Intel Xeon).", "PBEsol transmission in our DFT code (200 atoms): 8,586 s on 32 vCPUs (Intel Xeon).", "LAK transmission in our DFT code (200 atoms): 8,817 s on 32 vCPUs (Intel Xeon)."]}